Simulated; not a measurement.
{"series": "Core levels after adsorption of trimethylsilyl compounds, Me3SiX, on amorphous Si₃N₄ with 4.3 NH₂ and 4.3 NH per nm²", "what_changes": "the group X", "about": "These values are gathered from the members' own records, and the series may have further members that aren't given here. A pair of members is compared in the methods that have both. The methods disagree on it if two put it in opposite orders, each by more than any stated margin, and it's otherwise too close to tell if one is within that margin. Signs are counted likewise. A percentage is null where the mean size is within the margin. Agreement between methods doesn't show that they're right.", "quantities": [{"quantity": "Si 2p3/2 binding energy from the clean face's vacuum level, in eV", "methods_and_checks": ["Plane-wave PAW DFT in VASP 6.6.1, as the difference of total energies with and without a core hole, corrected on a surface for the hole's periodic images. Each functional takes the same structure, which r²SCAN+rVV10 in our DFT code relaxed, mostly from a learned potential's proposal. Each element's binding energies are tied to one measured line, so the functionals' agreement on their size shows little, and it's their changes between members that test them. The runs have a frozen core, and on our test molecules r²SCAN's 2p shifts of Al, Si, P and S were on average 6 to 7% larger than all-electron PySCF's, by up to 0.6 eV, and some metals' were off by as large a share or more. A small shift whose initial- and final-state parts nearly cancel can be off by a larger one. A member with unlike atoms of an element gives the sort that its note names. Unless the quantity names an element, that atom can be of another element from one member to the next, as the one that binds comes first. Outside metals each face has its own zero, its vacuum level, so a change of binding energy between faces includes that of their potentials, and spectra wouldn't show it as it stands. Members can differ in their site and coverage, and their own records have the known errors."], "members": [{"member": "SiMe3(NMe2)", "note": "2p3/2 of Si in SiMe3(NMe2) (which has no bond to the surface), bonded to N and 3 C; its sort is unchecked against measurements", "r²SCAN": 105.26, "HSE06": 105.28, "PBEsol": 105.22}, {"member": "SiMe3(NHSiMe3)", "note": "2p3/2 of Si in SiMe3(NHSiMe3) (which has no bond to the surface), bonded to N and 3 C; its sort is unchecked against measurements", "r²SCAN": 104.41, "HSE06": 104.42, "PBEsol": 104.36}], "agreement": {"margin": 0.1, "all methods": {"on_each_member's_sign": {"agree": 2, "disagree": 0}, "on_each_pair's_order": {"agree": 1, "disagree": 0}}, "HSE06 against r²SCAN": {"on_each_member's_sign": {"agree": 2, "disagree": 0}, "on_each_pair's_order": {"agree": 1, "disagree": 0}, "mean_difference": 0.015, "mean_absolute_difference_as_percent_of_the_mean_size": 0.0, "mean_absolute_difference_in_changes_between_members_as_percent_of_their_mean_size": 1.2}, "PBEsol against r²SCAN": {"on_each_member's_sign": {"agree": 2, "disagree": 0}, "on_each_pair's_order": {"agree": 1, "disagree": 0}, "mean_difference": -0.045, "mean_absolute_difference_as_percent_of_the_mean_size": 0.0, "mean_absolute_difference_in_changes_between_members_as_percent_of_their_mean_size": 1.2}}}, {"quantity": "shift of the named atom's line from the free molecule's, in eV", "methods_and_checks": ["Plane-wave PAW DFT in VASP 6.6.1, as the difference of total energies with and without a core hole, corrected on a surface for the hole's periodic images. Each functional takes the same structure, which r²SCAN+rVV10 in our DFT code relaxed, mostly from a learned potential's proposal. Each element's binding energies are tied to one measured line, so the functionals' agreement on their size shows little, and it's their changes between members that test them. The runs have a frozen core, and on our test molecules r²SCAN's 2p shifts of Al, Si, P and S were on average 6 to 7% larger than all-electron PySCF's, by up to 0.6 eV, and some metals' were off by as large a share or more. A small shift whose initial- and final-state parts nearly cancel can be off by a larger one. A member with unlike atoms of an element gives the sort that its note names. Unless the quantity names an element, that atom can be of another element from one member to the next, as the one that binds comes first. Outside metals each face has its own zero, its vacuum level, so a change of binding energy between faces includes that of their potentials, and spectra wouldn't show it as it stands. Members can differ in their site and coverage, and their own records have the known errors."], "members": [{"member": "SiMe3(NMe2)", "note": "2p3/2 of Si in SiMe3(NMe2) (which has no bond to the surface), bonded to N and 3 C; counted from free SiMe3(NMe2)'s Si bonded to N and 3 C; its sort is unchecked against measurements", "r²SCAN": -0.6, "HSE06": -0.6, "PBEsol": -0.64}, {"member": "SiMe3(NHSiMe3)", "note": "2p3/2 of Si in SiMe3(NHSiMe3) (which has no bond to the surface), bonded to N and 3 C; counted from free SiMe3(NHSiMe3)'s Si bonded to N and 3 C; its sort is unchecked against measurements", "r²SCAN": -1.48, "HSE06": -1.5, "PBEsol": -1.52}], "agreement": {"margin": 0.1, "all methods": {"on_each_member's_sign": {"agree": 2, "disagree": 0}, "on_each_pair's_order": {"agree": 1, "disagree": 0}}, "HSE06 against r²SCAN": {"on_each_member's_sign": {"agree": 2, "disagree": 0}, "on_each_pair's_order": {"agree": 1, "disagree": 0}, "mean_difference": -0.01, "mean_absolute_difference_as_percent_of_the_mean_size": 1.0, "mean_absolute_difference_in_changes_between_members_as_percent_of_their_mean_size": 2.3}, "PBEsol against r²SCAN": {"on_each_member's_sign": {"agree": 2, "disagree": 0}, "on_each_pair's_order": {"agree": 1, "disagree": 0}, "mean_difference": -0.04, "mean_absolute_difference_as_percent_of_the_mean_size": 3.8, "mean_absolute_difference_in_changes_between_members_as_percent_of_their_mean_size": 0.0}}}, {"quantity": "N 1s binding energy from the clean face's vacuum level, in eV", "methods_and_checks": ["Plane-wave PAW DFT in VASP 6.6.1, as the difference of total energies with and without a core hole, corrected on a surface for the hole's periodic images. Each functional takes the same structure, which r²SCAN+rVV10 in our DFT code relaxed, mostly from a learned potential's proposal. Each element's binding energies are tied to one measured line, so the functionals' agreement on their size shows little, and it's their changes between members that test them. The runs have a frozen core, and on our test molecules r²SCAN's 2p shifts of Al, Si, P and S were on average 6 to 7% larger than all-electron PySCF's, by up to 0.6 eV, and some metals' were off by as large a share or more. A small shift whose initial- and final-state parts nearly cancel can be off by a larger one. A member with unlike atoms of an element gives the sort that its note names. Unless the quantity names an element, that atom can be of another element from one member to the next, as the one that binds comes first. Outside metals each face has its own zero, its vacuum level, so a change of binding energy between faces includes that of their potentials, and spectra wouldn't show it as it stands. Members can differ in their site and coverage, and their own records have the known errors."], "members": [{"member": "SiMe3(NMe2)", "note": "1s of N in SiMe3(NMe2) (which has no bond to the surface), bonded to 2 C and Si; its sort is unchecked against measurements", "r²SCAN": 403.18, "HSE06": 403.23, "PBEsol": 403.3}, {"member": "SiMe3(NHSiMe3)", "note": "1s of N in SiMe3(NHSiMe3) (which has no bond to the surface), bonded to H and 2 Si; its sort is unchecked against measurements", "r²SCAN": 401.46, "HSE06": 401.48, "PBEsol": 401.5}], "agreement": {"margin": 0.1, "all methods": {"on_each_member's_sign": {"agree": 2, "disagree": 0}, "on_each_pair's_order": {"agree": 1, "disagree": 0}}, "HSE06 against r²SCAN": {"on_each_member's_sign": {"agree": 2, "disagree": 0}, "on_each_pair's_order": {"agree": 1, "disagree": 0}, "mean_difference": 0.035, "mean_absolute_difference_as_percent_of_the_mean_size": 0.0, "mean_absolute_difference_in_changes_between_members_as_percent_of_their_mean_size": 1.7}, "PBEsol against r²SCAN": {"on_each_member's_sign": {"agree": 2, "disagree": 0}, "on_each_pair's_order": {"agree": 1, "disagree": 0}, "mean_difference": 0.08, "mean_absolute_difference_as_percent_of_the_mean_size": 0.0, "mean_absolute_difference_in_changes_between_members_as_percent_of_their_mean_size": 4.7}}}, {"quantity": "C 1s binding energy from the clean face's vacuum level, in eV", "methods_and_checks": ["Plane-wave PAW DFT in VASP 6.6.1, as the difference of total energies with and without a core hole, corrected on a surface for the hole's periodic images. Each functional takes the same structure, which r²SCAN+rVV10 in our DFT code relaxed, mostly from a learned potential's proposal. Each element's binding energies are tied to one measured line, so the functionals' agreement on their size shows little, and it's their changes between members that test them. The runs have a frozen core, and on our test molecules r²SCAN's 2p shifts of Al, Si, P and S were on average 6 to 7% larger than all-electron PySCF's, by up to 0.6 eV, and some metals' were off by as large a share or more. A small shift whose initial- and final-state parts nearly cancel can be off by a larger one. A member with unlike atoms of an element gives the sort that its note names. Unless the quantity names an element, that atom can be of another element from one member to the next, as the one that binds comes first. Outside metals each face has its own zero, its vacuum level, so a change of binding energy between faces includes that of their potentials, and spectra wouldn't show it as it stands. Members can differ in their site and coverage, and their own records have the known errors."], "members": [{"member": "SiMe3(NMe2)", "note": "1s of C in SiMe3(NMe2) (which has no bond to the surface), bonded to 3 H and N; its sort is unchecked against measurements", "r²SCAN": 290.21, "HSE06": 290.24, "PBEsol": 290.14}, {"member": "SiMe3(NHSiMe3)", "note": "1s of C in SiMe3(NHSiMe3) (which has no bond to the surface), bonded to 3 H and Si; its sort is unchecked against measurements", "r²SCAN": 288.27, "HSE06": 288.28, "PBEsol": 288.28}], "agreement": {"margin": 0.1, "all methods": {"on_each_member's_sign": {"agree": 2, "disagree": 0}, "on_each_pair's_order": {"agree": 1, "disagree": 0}}, "HSE06 against r²SCAN": {"on_each_member's_sign": {"agree": 2, "disagree": 0}, "on_each_pair's_order": {"agree": 1, "disagree": 0}, "mean_difference": 0.02, "mean_absolute_difference_as_percent_of_the_mean_size": 0.0, "mean_absolute_difference_in_changes_between_members_as_percent_of_their_mean_size": 1.0}, "PBEsol against r²SCAN": {"on_each_member's_sign": {"agree": 2, "disagree": 0}, "on_each_pair's_order": {"agree": 1, "disagree": 0}, "mean_difference": -0.03, "mean_absolute_difference_as_percent_of_the_mean_size": 0.0, "mean_absolute_difference_in_changes_between_members_as_percent_of_their_mean_size": 4.1}}}]}